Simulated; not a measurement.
{"formula": "Pb2AuUS5", "space_group": "Cmc2_1", "property": "magnetic ground state among collinear orders", "method": {"name": "r²SCAN+rVV10", "program": "dft", "known_error": "On compounds of Ce, Yb and the actinides in our tests, it told rightly whether a magnet has a net moment or is an antiferromagnet in 29 of 41, and gave moments to 30 of 43 that have no magnetic order. Its competing phases and elements may have used any of our builds. Put on one zero, their energies agreed within 0.13 meV per atom in nine of ten, but about one magnetic run in fifty ended in another state."}, "notes": ["The moments are spins alone, and a site's is that within a sphere whose radius is about 0.4 of its atom's shortest bond.", "A label such as S1 counts that element's sites, in the structure's order.", "The values with spin–orbit coupling rest on a further run, with no atom moved and the spins started along c. All the others leave it out. A small change in an actinide's spin doesn't show that the coupling matters little.", "A partly filled 5f shell has several states in r²SCAN, and a calculation can end in one that is up to 0.1 eV per atom above the lowest, with another gap and another ranking of the magnetic orders.", "The moments on uranium are the spins alone, without the orbital moment, which opposes the spin and is usually as large or larger. The real moments on uranium, and their order, may be quite different, or they may vanish.", "r²SCAN puts the filled 5f levels of uranium too high and the empty ones too low, so the real gap may be much wider than r²SCAN's.", "The ground state's band edges weren't searched for again with spin–orbit coupling, so its gap with that may be too wide. The ground state's two gaps alone don't show whether spin–orbit coupling has inverted the bands.", "With spin–orbit coupling a gap in r²SCAN+rVV10 is usually too narrow, unless the bands are inverted, so it needn't be nearer the real one than the gap without."], "caution": "Some of these results are doubtful; see the notes after them.", "structure": {"cell": {"a": 4.027, "b": 17.318, "c": 12.475}, "sites": [["Pb", "4a", 0, 0.0977, 0], ["Pb", "4a", 0, 0.1093, 0.3556], ["Au", "4a", 0, 0.4311, 0.2186], ["U", "4a", 0, 0.2114, 0.6347], ["S", "4a", 0, 0.0641, 0.5992], ["S", "4a", 0, 0.2742, 0.9951], ["S", "4a", 0, 0.2897, 0.2724], ["S", "4a", 0, 0.3628, 0.6546], ["S", "4a", 0, 0.501, 0.3852]], "relaxed_in": "r²SCAN+rVV10", "starting_structure": "a calculated one from the Alexandria database"}, "values": {"magnetic_order": "antiferromagnetic", "kind_of_order_is_decided_in_this_method": true, "net_moment_μB_per_formula_unit": 0.0, "site_moments_μB": {"U": [1.23, -1.23], "S1": [0.06, -0.06], "S4": [0.05, -0.05]}, "with_spin_orbit": {"sizes_of_spin_moments_μB": {"U": 1.1}}, "without_it_on_the_same_k_points": {"sizes_of_spin_moments_μB": {"U": 1.23}}, "list_of_orders": [{"order": "the ground state's order (spins opposed in all of the U–U pairs at 4.03 Å, half at 6.69 Å and half at 8.89 Å)", "energy_meV_per_magnetic_atom": -6.7}, {"order": "spins opposed in none of the U–U pairs at 4.03 Å, half at 6.69 Å and none at 8.89 Å", "energy_meV_per_magnetic_atom": -0.5}, {"order": "spins opposed in none of the U–U pairs at 4.03 Å, half at 6.69 Å and all at 8.89 Å", "energy_meV_per_magnetic_atom": -0.4}, {"order": "spins opposed in none of the U–U pairs at 4.03 Å, all at 6.69 Å and all at 8.89 Å", "energy_meV_per_magnetic_atom": -0.4}, {"order": "parallel spins", "energy_meV_per_magnetic_atom": 0}]}, "ground_state": {"method": "r²SCAN+rVV10", "program": "dft", "energy_above_hull_meV_per_atom": 53}, "notes_on_the_results": {"notes": ["By their coarse meshes of k-points, the list's energies can be several meV off.", "Spins are opposed in all of the U–U pairs at 4.03 Å. The spins form (110) layers 1.7 to 2.3 Å apart, two up and two down.", "This is the lowest state found from eight collinear starts. The list's distances and energies, per U, are from rougher runs with fewer k-points, on the structure relaxed from parallel spins. With the two compared states relaxed and with the full k-points, this state lies 5.5 meV per U below parallel spins. The list leaves out further states, from −0.3 up."]}}